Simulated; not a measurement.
{"formula": "NiO", "space_group": "Fm-3m", "property": "band gap and magnetic moments under pressure", "method": {"name": "r²SCAN+U (U = 2.4 eV on Ni), from cells of slightly less and more volume with the shape and atoms relaxed, at 0 K", "program": "dft", "known_error": "In our tests of r²SCAN on nine mostly stiff crystals without moments, the gap's dE/d ln V was on average 1.0 eV from the measured one and its dE/dP 7 meV per GPa, though a soft crystal's error per GPa can be many times that, and those tests say nothing of a magnet's slopes."}, "notes": ["The remaining notes are on the crystal's structure and ground state.", "In our tests on oxides of divalent Mn or Ni, the gap in r²SCAN with a U was mostly too narrow, by up to 1.8 eV.", "r²SCAN+U can choose the wrong magnetic order, or give one to a crystal that really has none."], "caution": "Some of these results are doubtful; see the notes after them.", "values": {"gap_slope_with_pressure_meV_per_GPa": null, "gap_slope_with_log_volume_eV": null, "least_direct_gap_slope_with_log_volume_eV": -1.4, "log_moment_slope_with_log_volume": 0.13, "hydrostatic_bulk_modulus_GPa": 213}, "measured": ["The measured bulk modulus is 199 GPa (quoted by Eklund et al., Crystal Growth & Design, 2023).", "Crystals usually soften as they warm, so a modulus that is measured at room temperature tends to lie below the true one at 0 K.", "Measured: bulk modulus 199 GPa (bunsenite, isothermal, XRD compression).", "Measured: bulk modulus 192 GPa (low-pressure distorted rock salt, powder, 295 K, synchrotron XRD in diamond anvil cell)."], "structure": {"cell": {"a": 4.183}, "sites": [["Ni", "4a", 0, 0, 0], ["O", "4b", 0.5, 0.5, 0.5]], "relaxed_in": "r²SCAN+U (U = 2.4 eV on Ni)", "starting_structure": "a measured one from the Crystallography Open Database"}, "ground_state": {"method": "r²SCAN+U", "program": "dft", "energy_above_hull_meV_per_atom": 0, "band_gap_eV": 3.44, "magnetic_order": "antiferromagnetic"}, "notes_on_the_results": {"notes": ["With 2% less and more volume (steps of 0.02 in ln V), and the shape and atoms relaxed, in the same magnetic order, the pressure changes by +4.44 and −4.07 GPa, which is a bulk modulus of 213 GPa.", "The r²SCAN+U gap changes by +24 meV when squeezed and by −48 meV when stretched. Those make no single slope, as the bottom of the conduction bands moves to another k-point when stretched. The squeezed side alone gives a dE/d ln V of −1.18 eV and the stretched side −2.39, and neither counts as a result.", "The least direct gap changes by +27 meV when squeezed and by −29 meV when stretched, so its dE/d ln V is −1.40 eV and its dE/dP is 6.6 meV per GPa.", "The integral of the spin density's size, which is 0.90 μB per atom, changes by −0.27% when squeezed and by +0.26% when stretched, so d ln m/d ln V is 0.13.", "The remaining notes are on the crystal's structure and ground state.", "The lowest calculated mixture of competing phases rests on the fitted energy of Ni, with which that metal's compounds are usually off by 0.1 eV for each of its atoms, and seldom by over 0.3. Alloys and other metal-rich compounds of Ni are left out in r²SCAN+U, and one of them might lower the mixture."]}, "run_times": {"this_property": ["r²SCAN+U relaxation in a fixed cell, 5 runs (4 atoms, 1,323 k-points, spin-polarised, 1 step): 8 to 13 s each on 4 vCPUs (AMD EPYC), summing to 53 s.", "r²SCAN+U single point with band energies, 3 runs (4 atoms, 1,323 k-points, spin-polarised): from 6 s (bands at 71 k-points) to 8 s (bands at 72 k-points) on 4 vCPUs (AMD EPYC), summing to 22 s.", "Together these used 5.0 vCPU-minutes."]}}